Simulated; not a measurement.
{"formula": "La3Zn4Al4", "space_group": "Immm", "property": "magnetic moments under pressure", "method": {"name": "r²SCAN, from cells of slightly less and more volume with the shape and atoms relaxed, at 0 K", "program": "dft", "known_error": "In our tests of r²SCAN on three strongly magnetic metals, the net moment's fall with pressure was within 12% of the measured one in two of them, but three times too small in YFe₂, and in 29 crystals whose d ln m/d ln V was 1 or more, another meta-GGA found no magnetic order in half, and typically differed by a factor of two in the rest."}, "caution": "The crystal's structure or ground state is in some doubt; see the notes after the results.", "structure": {"cell": {"a": 4.183, "b": 4.389, "c": 26.727}, "sites": [["La", "2a", 0, 0, 0], ["La", "4j", 0.5, 0, 0.3501], ["Zn", "4i", 0, 0, 0.4514], ["Zn", "4j", 0.5, 0, 0.1931], ["Al", "4i", 0, 0, 0.2505], ["Al", "4j", 0.5, 0, 0.0969]], "relaxed_in": "r²SCAN", "starting_structure": "a calculated one from the Alexandria database"}, "values": {"log_moment_slope_with_log_volume": 0.23, "hydrostatic_bulk_modulus_GPa": 68.1}, "ground_state": {"method": "r²SCAN", "program": "dft", "energy_above_hull_meV_per_atom": 35, "magnetic_order": "ferromagnetic", "kind_of_order_is_decided_in_this_method": false}, "notes_on_the_results": {"notes": ["With 2% less and more volume (steps of 0.02 in ln V), and the shape and atoms relaxed, in the same magnetic order, the pressure changes by +1.42 and −1.31 GPa, which is a bulk modulus of 68.1 GPa. Each 1% of volume changes a by 0.47%, b by 0.29% and c by 0.24%.", "The integral of the spin density's size, which is 0.06 μB per atom, changes by −0.42% when squeezed and by +0.49% when stretched, so d ln m/d ln V is 0.23. The net moment changes by −0.003 and +0.004 μB per formula unit.", "The remaining notes are on the crystal's structure and ground state.", "The magnetic order is undecided, since a rougher run with opposed spins, which are slight within the atomic spheres, ended near or below parallel spins and wasn't followed up. DFT often gives a metal weak moments that the real one lacks, so this one's may not be real."]}, "run_times": {"this_property": ["r²SCAN relaxation in a fixed cell, 8 runs (11 atoms, 400 k-points, spin-polarised): from 35 s (2 steps) to 73 s (3 steps) on 16 vCPUs (AMD EPYC), summing to 7.3 min."]}}